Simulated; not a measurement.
{"formula": "Y3Mg3AuZn2", "space_group": "P-62m", "property": "Mössbauer parameters", "of": {"nucleus": "197Au"}, "method": {"name": "r²SCAN", "program": "dft", "known_error": "Those of linear gold(I) were 11 to 38% too small, and those of square-planar gold(III) up to 1.9 mm/s off, most of all where the measured one is near zero."}, "notes": ["Spin–orbit coupling is left out, which can move the gradients at and beside Au. In our tests it moved some heavy elements' by next to nothing, and Bi's in Bi₂Se₃ by over half.", "The line was fitted to shifts from −1.47 to +2.45 mm/s, so one outside that range may be further off."], "values": {"sites": {"Au": {"isomer_shift_mm_per_s": null, "quadrupole_splitting_mm_per_s": 0.64, "Vzz_1e21_V_per_m2": 6.06, "asymmetry": 0, "Vzz_axis": "along c"}}}, "structure": {"cell": {"a": 7.505, "c": 4.186}, "sites": [["Y", "3f", 0.4113, 0, 0], ["Mg", "3g", 0.7556, 0, 0.5], ["Au", "1a", 0, 0, 0], ["Zn", "2d", "1/3", "2/3", 0.5]], "relaxed_in": "r²SCAN", "starting_structure": "a calculated one from the Open Quantum Materials Database"}, "ground_state": {"method": "r²SCAN", "program": "dft", "energy_above_hull_meV_per_atom": 1, "magnetic_order": "none"}, "notes_on_the_results": {"notes": ["The parameters are for atoms at rest. Velocities are for the γ ray of 77.3 keV. The splitting has the sign of eQVzz, for the ground level's tabulated quadrupole moment Q of +547 mb (Stone, IAEA, INDC(NDS)-0833, 2021).", "At Au the isomer shift comes out as +6.09 mm/s.", "By Löwdin's projections in the DFT code, Au's d orbitals hold 9.72 electrons, and dxy + dx²−y² − (dxz + dyz)/2 − dz² is −0.04, with z along the axis of Vzz. These counts move charge from anions to cations, so they compare only between sites with like neighbours, and to about 0.03 electron. A positive imbalance makes Vzz more positive, but uneven p orbitals, which aren't counted, often outweigh it.", "The isomer shift is against a source in Pt, from the density at the nucleus by a straight line that is fitted to the measured shifts of 12 sites. It misses those by nearly a fifth of their range, so the shift isn't given as a value."]}, "run_times": {"this_property": ["r²SCAN single point with electric field gradients (9 atoms, 2,420 k-points): 2.4 min on 4 vCPUs (Intel Xeon).", "r²SCAN single point with electric field gradients on a coarser k-mesh as a check (9 atoms, 1,215 k-points): 41 s on 4 vCPUs (Intel Xeon).", "r²SCAN single point (9 atoms, 588 k-points): 28 s on 4 vCPUs (AMD EPYC).", "Together these used 14 vCPU-minutes."]}}